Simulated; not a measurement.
{"formula": "Ba2Pd6BiP", "space_group": "Pmmn", "property": "plasma frequency and Fermi velocity", "method": {"name": "r²SCAN", "program": "The DFT code and BoltzTraP2 26.3.1", "known_error": "In our tests on 28 metals, its plasma frequencies missed the measured ones by 13% in the median and were mostly too high, most of all in the magnets Fe and FeSn, at 1.7 and 2.6 times the measured."}, "notes": ["BoltzTraP2 interpolated the bands from 1430 irreducible k-points. The sums over the Fermi surface are at 300 K, without spin–orbit coupling. The plasma frequency is Drude's, unscreened. All electrons are taken to have one mean free path λ, which isn't calculated. Correlations that make electrons heavier are left out."], "structure": {"origin_choice": 2, "cell": {"a": 6.749, "b": 9.094, "c": 7.357}, "sites": [["Ba", "4e", 0.25, 0.5243, 0.2158], ["Pd", "4e", 0.25, 0.5018, 0.6576], ["Pd", "4f", 0.0465, 0.25, 0.5179], ["Pd", "4f", 0.5438, 0.25, 0.119], ["Bi", "2a", 0.25, 0.25, 0.8613], ["P", "2b", 0.25, 0.75, 0.6271]], "relaxed_in": "r²SCAN", "starting_structure": "a calculated one from the Alexandria database"}, "values": {"plasma_frequency_eV": 2.34, "rms_fermi_velocity_1e5_m_per_s": 3.15, "resistivity_times_mean_free_path_1e-16_ohm_m2": 31.1, "lowest_plasma_frequency_eV": 1.47, "highest_plasma_frequency_eV": 3.02, "resistivity_times_mean_free_path_along_best_axis_1e-16_ohm_m2": 19.8, "resistivity_times_mean_free_path_along_worst_axis_1e-16_ohm_m2": 72.3}, "ground_state": {"method": "r²SCAN", "program": "dft", "energy_above_hull_meV_per_atom": 32, "magnetic_order": "none"}, "notes_on_the_results": {"notes": ["The plasma frequency is 3.02 eV along b, 2.27 along a and 1.47 along c, with a root mean square of 2.34. On their own k-mesh, these sums have 0.48 states per eV and atom at the Fermi level.", "The resistivity times λ is 19.8 × 10⁻¹⁶ Ω m² along b, 31.1 along a and 72.3 along c, with a harmonic mean of 31.1."]}, "run_times": {"this_property": ["r²SCAN single point with band energies, 11 runs (20 atoms, 96 k-points): from 21 s (bands at 39 k-points) to 2.0 min (bands at 320 k-points) on 16 vCPUs (Intel Xeon), summing to 15 min.", "BoltzTraP2, band interpolation and Boltzmann transport, 5 runs (20 atoms): from 2 s (9 bands, 96 irreducible k-points) to 12 s (9 bands, 1,430 irreducible k-points) on 4 vCPUs (AMD EPYC), summing to 22 s.", "Together these used 4.1 vCPU-hours."]}}